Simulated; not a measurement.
{"formula": "RuAsS", "space_group": "P2_1/c", "property": "phonon spectrum", "method": {"name": "harmonic phonons by finite displacements in r²SCAN", "program": "The DFT code for the forces and phonopy 4.13 for the interpolation, with our own scripts for the force constants and sums", "known_error": "In our tests of r²SCAN on insulators without moments, the highest optical frequency at Γ, without any longitudinal shift, was typically 1.3% from the measured one (91 crystals) and the entropy at 298 K 1.2% (62), with nine in ten within about 6 and 4%, but one soft polar mode was 30% too low."}, "notes": ["The force constants are from frozen waves at 8 distinct wavevectors, on a superlattice that is at least 11 Å across.", "The LO–TO splitting is from Born charges and ε∞ found by perturbation theory with r²SCAN.", "The sums over the modes are given whether or not the crystal survives to each temperature, and leave out anharmonicity and thermal expansion.", "An instability between the calculated wavevectors could be missed, as could a weak one to a uniform strain.", "The Debye temperature is that of a Debye spectrum with the same mean frequency, and can lie far from the usual one, which rests on the sound waves.", "The dispersion's lines are in the reciprocal axes of the conventional cell, and run from Γ up to the wave that doubles the primitive cell. A point with * is interpolated, which is least sure for the lowest branches, and can make a real mode imaginary. At ζ = 0 the longitudinal modes have their shift for that direction.", "Wavevectors q are in the reciprocal axes of the conventional cell."], "values": {"has_imaginary_modes": false, "highest_frequency_cm-1": 447, "optical_frequencies_at_gamma_cm-1": [144, 147, 161, 172, 172, 174, 210, 211, 215, 218, 225, 236, 237, 237, 241, 243, 254, 255, 261, 273, 276, 322, 324, 334, 334, 338, 355, 358, 375, 402, 423, 427, 447], "frequencies_at_zone_boundary_cm-1": {"q = (1/2, 0, 0)": [92, 102, 111, 113, 172, 183, 184, 187, 188, 190, 198, 202, 212, 213, 215, 221, 236, 236, 249, 254, 259, 270, 283, 298, 318, 319, 326, 344, 345, 361, 364, 368, 405, 425, 432, 443], "q = (0, 1/2, 0)": [97, 97, 111, 111, 168, 168, 174, 174, 181, 181, 201, 201, 215, 215, 232, 232, 249, 249, 257, 257, 259, 259, 274, 274, 316, 316, 336, 336, 352, 352, 362, 362, 424, 424, 440, 440], "q = (0, 0, 1/2)": [102, 102, 108, 108, 176, 176, 177, 177, 190, 190, 200, 200, 211, 211, 230, 230, 238, 238, 258, 258, 260, 260, 286, 286, 317, 317, 339, 339, 353, 353, 365, 365, 414, 414, 439, 439], "q = (1/2, 0, 1/2)": [124, 124, 134, 134, 160, 160, 179, 179, 186, 186, 204, 204, 210, 210, 235, 235, 243, 243, 251, 251, 261, 261, 270, 270, 322, 322, 327, 327, 353, 353, 371, 371, 418, 418, 439, 439], "q = (1/2, 1/2, 1/2)": [130, 130, 145, 145, 166, 166, 169, 169, 192, 192, 214, 214, 221, 221, 228, 228, 233, 233, 256, 256, 257, 257, 276, 276, 316, 316, 330, 330, 348, 348, 371, 371, 427, 427, 431, 431], "q = (1/2, 1/2, 0)": [137, 137, 147, 147, 164, 164, 168, 168, 182, 182, 191, 191, 218, 218, 228, 228, 234, 234, 252, 252, 264, 264, 293, 293, 320, 320, 336, 336, 349, 349, 362, 362, 423, 423, 435, 435], "q = (0, 1/2, 1/2)": [138, 138, 144, 144, 162, 162, 165, 165, 185, 185, 192, 192, 214, 214, 238, 238, 240, 240, 254, 254, 257, 257, 295, 295, 322, 322, 325, 325, 350, 350, 367, 367, 427, 427, 431, 431]}, "dispersion_cm-1": {"(ζ, 0, 0)": {"ζ = 0": [0, 0, 0, 144, 147, 161, 172, 172, 174, 210, 211, 217, 218, 226, 236, 237, 237, 241, 243, 253, 255, 273, 276, 288, 322, 324, 334, 338, 344, 355, 361, 375, 402, 423, 436, 447], "ζ = 1/4*": [53, 56, 102, 138, 143, 171, 171, 174, 179, 204, 206, 216, 219, 222, 227, 234, 238, 239, 247, 252, 256, 265, 279, 295, 320, 325, 328, 340, 346, 358, 361, 373, 403, 424, 434, 445], "ζ = 1/2": [92, 102, 111, 113, 172, 183, 184, 187, 188, 190, 198, 202, 212, 213, 215, 221, 236, 236, 249, 254, 259, 270, 283, 298, 318, 319, 326, 344, 345, 361, 364, 368, 405, 425, 432, 443]}, "(0, ζ, 0)": {"ζ = 0": [0, 0, 0, 144, 147, 161, 172, 172, 176, 210, 211, 215, 222, 225, 236, 237, 237, 241, 243, 253, 261, 273, 276, 276, 322, 324, 334, 334, 338, 358, 362, 375, 402, 427, 432, 447], "ζ = 1/4*": [48, 61, 97, 140, 147, 155, 164, 176, 179, 203, 204, 213, 219, 221, 232, 236, 245, 247, 248, 254, 261, 265, 275, 277, 319, 319, 336, 336, 343, 357, 361, 369, 411, 427, 434, 445], "ζ = 1/2": [97, 97, 111, 111, 168, 168, 174, 174, 181, 181, 201, 201, 215, 215, 232, 232, 249, 249, 257, 257, 259, 259, 274, 274, 316, 316, 336, 336, 352, 352, 362, 362, 424, 424, 440, 440]}, "(0, 0, ζ)": {"ζ = 0": [0, 0, 0, 144, 147, 161, 172, 172, 174, 210, 211, 216, 218, 225, 236, 237, 241, 243, 247, 253, 255, 273, 276, 277, 322, 324, 334, 338, 351, 355, 364, 375, 402, 423, 431, 447], "ζ = 1/4*": [55, 57, 100, 137, 141, 169, 172, 174, 182, 199, 207, 214, 220, 220, 230, 236, 237, 244, 253, 257, 257, 263, 277, 287, 320, 320, 335, 340, 353, 355, 361, 371, 406, 421, 433, 444], "ζ = 1/2": [102, 102, 108, 108, 176, 176, 177, 177, 190, 190, 200, 200, 211, 211, 230, 230, 238, 238, 258, 258, 260, 260, 286, 286, 317, 317, 339, 339, 353, 353, 365, 365, 414, 414, 439, 439]}}, "density_of_states": {"bin_width_cm-1": 25, "percent_of_modes": [0, 0, 1, 1, 3, 6, 8, 11, 9, 12, 11, 5, 6, 8, 8, 0, 4, 7]}, "mean_frequency_cm-1": 260, "mean_frequency_by_element_cm-1": {"Ru": 225, "As": 209, "S": 345}, "debye_temperature_of_the_mean_frequency_K": 498, "widest_gap_cm-1": 27, "branch_groups": [{"branches": 24, "range_cm-1": [0, 301], "kinetic_energy_percent": {"As": 47, "Ru": 45}}, {"branches": 8, "range_cm-1": [313, 375], "kinetic_energy_percent": {"S": 82, "Ru": 11}}, {"branches": 4, "range_cm-1": [402, 447], "kinetic_energy_percent": {"S": 89}}], "zero_point_energy_meV_per_atom": 48.3, "vibrational_free_energy_meV_per_atom": {"50 K": 48, "100 K": 47, "200 K": 37, "298 K": 17, "600 K": -82, "1000 K": -272}, "vibrational_entropy_J_per_K_mol_atoms": {"50 K": 0.8, "100 K": 4.7, "200 K": 14.8, "298 K": 22.9, "600 K": 39.0, "1000 K": 51.5}, "isochoric_heat_capacity_J_per_K_mol_atoms": {"50 K": 2.4, "100 K": 9.8, "200 K": 18.6, "298 K": 21.7, "600 K": 24.1, "1000 K": 24.6}, "isochoric_specific_heat_at_298_K_J_per_g_K": 0.313, "mean_on_site_force_constant_N_per_m": {"Ru": 331, "As": 208, "S": 237}, "rms_displacement_along_one_axis_at_298_K_Å": {"Ru": 0.049, "As": 0.058, "S": 0.058}, "rms_displacement_along_one_axis_at_0_K_Å": {"Ru": 0.029, "As": 0.035, "S": 0.041}, "rms_displacement_by_axis_at_298_K_Å": {"Ru": {"a": 0.049, "b": 0.049, "c": 0.049}, "As": {"a": 0.058, "b": 0.056, "c": 0.059}, "S": {"a": 0.058, "b": 0.057, "c": 0.057}}}, "structure": {"cell": {"a": 5.924, "b": 5.91, "c": 5.97, "beta": 111.15}, "sites": [["Ru", "4e", 0.216, 0.0052, 0.2036], ["As", "4e", 0.35, 0.6259, 0.1283], ["S", "4e", 0.1573, 0.126, 0.815]], "relaxed_in": "r²SCAN", "starting_structure": "a calculated one from the Materials Project"}, "ground_state": {"method": "r²SCAN", "program": "dft", "energy_above_hull_meV_per_atom": 0, "magnetic_order": "none"}, "notes_on_the_results": {"notes": ["The optical frequencies at Γ are without the shift of the longitudinal modes, which takes none above the highest.", "The zone's boundary is listed only where a wave doubles the cell. The softest mode there has 50% of its kinetic energy on Ru, 32% on As and 18% on S, and moves the atoms mostly along c.", "The remaining notes are on the crystal's structure and ground state.", "At its size, the gap in r²SCAN is typically 20 to 40% too narrow, by our tests, and can be under half the real one."]}, "run_times": {"this_property": ["r²SCAN single point, 19 runs (12 atoms, 128 k-points): 20 to 34 s each on 4 vCPUs (AMD EPYC), summing to 9.8 min.", "r²SCAN single point, 63 runs (24 atoms, 64 k-points): 17 to 28 s each on 16 vCPUs (AMD EPYC), summing to 22 min.", "r²SCAN DFPT permittivity and Born charges with their ground state (12 atoms, 128 k-points, further k-points of its own for the field's response): 31 s on 16 vCPUs (AMD EPYC).", "phonopy, phonon spectrum and thermal properties from given force constants (12 atoms): 3 s on 4 vCPUs (AMD EPYC).", "phonopy, phonon density of states from given force constants (12 atoms): 2 s on 4 vCPUs (AMD EPYC).", "phonopy, phonon dispersion from given force constants (12 atoms): 1 s on 4 vCPUs (AMD EPYC).", "Together these used 6.7 vCPU-hours."]}}